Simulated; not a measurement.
{"formula": "AgCuS2", "space_group": "Pmmm", "property": "band gap", "method": {"name": "HSE06, without phonons or spin–orbit coupling", "program": "dft", "known_error": "In our tests HSE06 closed several narrow gaps, of up to 0.3 eV, and an optical one of 0.75 eV. A zero can also be false where the real crystal has a lower symmetry."}, "notes": ["The calculation keeps the crystal's symmetry, so it could miss a gap that needs orbitals or charges to order, or atoms to pair."], "values": {"band_gap_eV": 0.0}, "structure": {"cell": {"a": 3.386, "b": 3.807, "c": 6.262}, "sites": [["Ag", "1a", 0, 0, 0], ["Cu", "1h", 0.5, 0.5, 0.5], ["S", "2r", 0, 0.5, 0.264]], "relaxed_in": "r²SCAN", "starting_structure": "a calculated one from the Alexandria database"}, "ground_state": {"method": "r²SCAN", "program": "dft", "energy_above_hull_meV_per_atom": 66, "band_gap_eV": 0.0, "magnetic_order": "none"}, "run_times": {"this_property": ["HSE06 single point with band energies (4 atoms, 192 k-points, bands at 5 k-points): 17 s on 16 vCPUs (AMD EPYC).", "HSE06 single point (4 atoms, 192 k-points): 11 s on 16 vCPUs (AMD EPYC).", "Together these used 7.5 vCPU-minutes."]}}